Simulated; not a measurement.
{"formula": "Ba2Y(CO3)2F3", "space_group": "Pbcn", "property": "spin–orbit splittings at the band edges", "method": {"name": "r²SCAN with spin–orbit coupling", "program": "dft", "known_error": "In our tests on 11 semiconductors with no atom heavier than tellurium, r²SCAN's split-off energies were typically 5% under the measured ones (in Carrier and Wei, arXiv:cond-mat/0403409), while its gaps are usually too narrow, and its spin splittings have had only one test against measurement (Sakano et al., arXiv:1205.3005)."}, "notes": ["The bands, and so the gap, were made self-consistent with spin–orbit coupling, with no atom moved.", "The crystal has an inversion, which with time reversal keeps every level twofold, so no band's spins are split.", "Coordinates of k are in the reciprocal axes of the conventional cell.", "The remaining notes are on the crystal's structure and ground state.", "The gap in r²SCAN is typically 20 to 30% too narrow, by our tests."], "structure": {"cell": {"a": 9.467, "b": 6.96, "c": 11.805}, "sites": [["Ba", "8d", 0.1203, 0.2382, 0.0711], ["Y", "4c", 0, 0.7726, 0.25], ["C", "8d", 0.1943, 0.4795, 0.3204], ["O", "8d", 0.0894, 0.4797, 0.8862], ["O", "8d", 0.1876, 0.4562, 0.7176], ["O", "8d", 0.202, 0.1197, 0.8552], ["F", "4c", 0, 0.1003, 0.25], ["F", "8d", 0.0941, 0.1504, 0.578]], "relaxed_in": "r²SCAN", "starting_structure": "a measured one from the Crystallography Open Database"}, "values": {"r²SCAN_gap_without_the_coupling_eV": 6.08, "r²SCAN_gap_with_the_coupling_eV": 6.08, "valence_top_at": "near k = (0.25, 0.27, 0)", "conduction_bottom_at": "near k = (0, 0.42, 0)", "valence_spin_splitting_meV": 0, "valence_spin_splitting_coefficient_α_eV_Å": 0, "conduction_spin_splitting_meV": 0, "conduction_spin_splitting_coefficient_α_eV_Å": 0}, "ground_state": {"method": "r²SCAN", "program": "dft", "energy_above_hull_meV_per_atom": 0, "magnetic_order": "none"}, "notes_on_the_results": {"notes": ["Without the coupling, neither edge is a threefold level that lies clear of the other bands, so no split-off energy is given."]}, "run_times": {"this_property": ["r²SCAN+SOC single point with band energies (56 atoms, 12 k-points, with a search for the band edges over many further k-points): 82 s on 16 vCPUs (AMD EPYC)."]}}